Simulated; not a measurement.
{"formula": "HfZrTiNi4As4", "space_group": "Pm", "property": "band gap", "method": {"name": "HSE06, without phonons or spin–orbit coupling, but for the values that name the coupling", "program": "dft", "known_error": "In our tests HSE06 closed several narrow gaps, of up to 0.3 eV, and an optical one of 0.75 eV. A zero can also be false where the real crystal has a lower symmetry."}, "values": {"band_gap_eV": 0.0, "band_gap_with_spin_orbit_eV": 0.0}, "structure": {"cell": {"a": 6.399, "b": 3.75, "c": 7.114, "beta": 90.16}, "sites": [["Hf", "1a", 0, 0, 0], ["Zr", "1a", 0.4945, 0, 0.1448], ["Ti", "1b", 0.9495, 0.5, 0.6284], ["Ni", "1a", 0.0866, 0, 0.3802], ["Ni", "1a", 0.6064, 0, 0.7607], ["Ni", "1b", 0.3175, 0.5, 0.8753], ["Ni", "1b", 0.8354, 0.5, 0.2592], ["As", "1a", 0.2372, 0, 0.6824], ["As", "1a", 0.7178, 0, 0.4516], ["As", "1b", 0.21, 0.5, 0.2166], ["As", "1b", 0.705, 0.5, 0.9331]], "relaxed_in": "r²SCAN", "starting_structure": "a calculated one from the Open Quantum Materials Database"}, "ground_state": {"method": "r²SCAN", "program": "dft", "energy_above_hull_meV_per_atom": 34, "band_gap_eV": 0.0, "band_gap_with_spin_orbit_eV": 0.0, "magnetic_order": "none"}, "notes_on_the_results": {"notes": ["The valence and conduction bands overlap, by at least 0.45 eV.", "When HSE06 is made self-consistent with spin–orbit coupling, any gap is still under 0.05 eV."]}, "run_times": {"this_property": ["HSE06 single point with band energies (11 atoms, 105 k-points, bands at 14 k-points): 1.9 min on 16 vCPUs (Intel Xeon).", "HSE06+SOC single point with band energies (11 atoms, 105 k-points, bands at 4 k-points): 11 min on 32 vCPUs (Intel Xeon).", "Together these used 6.2 vCPU-hours."]}}